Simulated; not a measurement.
{"formula": "AgSiP", "space_group": "R3m", "property": "second-order optical susceptibility", "method": {"name": "r²SCAN perturbation theory to third order, for the electrons at low frequency with the ions held", "program": "The DFT code, with our own scripts for the figures over directions", "known_error": "In our tests on CdTe, ZnGeP₂, GaAs and ZnO, whose gaps in r²SCAN are under 1.5 eV, the largest entries were 1.2, 1.2, 1.35 and 3.2 times those measured with infrared light (ZnO's by Zu et al., arXiv:2304.14532), and a smaller entry was far rougher."}, "notes": ["The response has local fields but no excitons, and keeps r²SCAN's own gap, which is about 1.2 eV on its k-mesh, though a mesh can miss the band edges.", "d is half of χ⁽²⁾, in Voigt's notation with x along a and z along c. Symmetry, and Kleinman's at low frequency, gives the entries that aren't listed, and all change sign in the inverted crystal.", "A powder's d is Kurtz and Perry's root mean square over orientations, which ignores phase matching. The largest d is a size, without its sign."], "values": {"powder_d_pm_per_V": 16.2, "largest_d_with_pump_and_harmonic_polarised_alike_pm_per_V": 28.1, "light_polarised_for_that_d": "along c", "d_pm_per_V": {"d33": -28.1, "d31": -7.14, "d22": 6.6}, "refractive_indices_for_light_polarised": {"across c": 3.485, "along c": 3.345}, "miller_ratio_pm_per_V": 0.013}, "structure": {"cell": {"a": 3.481, "c": 17.728}, "sites": [["Ag", "3a", 0, 0, 0], ["Si", "3a", 0, 0, 0.1365], ["P", "3a", 0, 0, 0.8626]], "relaxed_in": "r²SCAN", "starting_structure": "a guess, made by putting other elements into another crystal's structure, and relaxing or resizing it with learned potentials"}, "ground_state": {"method": "r²SCAN", "program": "dft", "energy_above_hull_meV_per_atom": 57, "magnetic_order": "none"}, "notes_on_the_results": {"notes": ["Miller's ratio is the powder's d over the cube of the mean linear susceptibility. The run bounds its own numerical error at 0.01 pm/V in an entry of d.", "The remaining notes are on the crystal's structure and ground state.", "At its size, the gap in r²SCAN is typically 20 to 40% too narrow, by our tests, and can be under half the real one."]}, "run_times": {"this_property": ["r²SCAN DFPT Raman tensors and χ⁽²⁾ with their ground state (3 atoms, 7×7×7 k-mesh, 18×18×18 k-mesh for the density and further k-points of its own for the field's response): 9.8 min on 16 vCPUs (Intel Xeon)."]}}